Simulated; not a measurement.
{"formula": "MgCoBr4", "space_group": "C2/m", "property": "magnetic ground state among collinear orders", "method": {"name": "r²SCAN+U+rVV10 (U = 2.3 eV on Co)", "program": "dft", "known_error": "On oxides and halides with a U in our tests, it told rightly whether a magnet has a net moment or is an antiferromagnet in 158 of 184, missed measured ordered moments by 0.3 μB on average, and gave an order to 10 of 11 that really have none. Its competing phases and elements may have used any of our builds. Put on one zero, their energies agreed within 0.13 meV per atom in nine of ten, but about one magnetic run in fifty ended in another state."}, "notes": ["The moments are spins alone, and a site's is that within a sphere whose radius is about 0.4 of its atom's shortest bond.", "A label such as Br1 counts that element's sites, in the structure's order.", "In our tests on five chlorides and bromides, the gap in r²SCAN with a U was up to 1.5 eV too narrow."], "caution": "Some of these results are doubtful; see the notes after them.", "values": {"magnetic_order": "antiferromagnetic", "kind_of_order_is_decided_in_this_method": true, "net_moment_μB_per_formula_unit": 0.0, "site_moments_μB": {"Co": [2.67, -2.67], "Br1": [0.07, -0.07], "Br2": [0.03, -0.03]}, "list_of_orders": [{"order": "the ground state's order (spins opposed in none of the Co–Co pairs at 3.79 Å, all at 6.55 Å and none at 6.58 Å)", "energy_meV_per_magnetic_atom": -1.9}, {"order": "spins opposed in none of the Co–Co pairs at 3.79 Å, all at 6.55 Å and all at 6.58 Å", "energy_meV_per_magnetic_atom": -1.9}, {"order": "spins opposed in none of the Co–Co pairs at 3.79 Å, none at 6.55 Å and all at 6.58 Å", "energy_meV_per_magnetic_atom": -0.4}, {"order": "spins opposed in all of the Co–Co pairs at 3.79 Å, none at 6.55 Å and half at 6.58 Å", "energy_meV_per_magnetic_atom": 0.0}, {"order": "parallel spins", "energy_meV_per_magnetic_atom": 0}]}, "structure": {"cell": {"a": 12.6, "b": 3.785, "c": 6.555, "beta": 99.97}, "sites": [["Mg", "2a", 0, 0, 0], ["Co", "2d", 0, 0.5, 0.5], ["Br", "4i", 0.1172, 0, 0.3779], ["Br", "4i", 0.3804, 0, 0.1318]], "relaxed_in": "r²SCAN+U+rVV10 (U = 2.3 eV on Co)", "starting_structure": "a calculated one from the Alexandria database"}, "ground_state": {"method": "r²SCAN+U+rVV10", "program": "dft", "energy_above_hull_meV_per_atom": 4}, "notes_on_the_results": {"notes": ["By their coarse meshes of k-points, the list's energies can be several meV off.", "Spins are parallel out to 3.79 Å, and opposed in all of the Co–Co pairs at 6.55 Å and in none at 6.58 Å. The spins form alternating (001) layers, 6.5 Å apart.", "This is the lowest state found from 11 collinear starts. The list's distances and energies, per Co, are from rougher runs with fewer k-points, on the structure relaxed from parallel spins. With the full k-points, and relaxed only where that promised a gain, this state lies 1.9 meV per Co below parallel spins. Relaxing this order promised next to no gain, so its structure is the one to which the parallel start relaxed. The list leaves out further states, from +1.8 up.", "The electrons with a U may settle in several states, and this is the lowest that a search found in this cell."]}}